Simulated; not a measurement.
{"formula": "CaBi2O4", "space_group": "C2/m", "property": "Bader charges", "method": {"name": "r²SCAN+rVV10, with Bader's analysis of the density", "program": "our DFT code", "known_error": "In our tests on over 100 crystals, our DFT code's and VASP's mean charges of an element differed by 0.01 e in the median, and by about 0.3 e at most, in perchlorates, where our DFT code's match a calculation with all the electrons."}, "notes": ["Sites are numbered by element in the order of the structure's list, and are given only where an element's atoms differ by 0.05 e or more.", "A Bader charge is not an oxidation state: in a salt it's usually smaller, and in an alloy it also counts how the atoms share the space.", "Our own script averages the atoms' charges, and gives any maximum of the density on a bond between two like atoms of a non-metal or metalloid to those atoms.", "The values leave out spin–orbit coupling.", "The remaining notes are on the crystal's structure and ground state.", "Without spin–orbit coupling, a wide gap in r²SCAN+rVV10 of an oxide of Bi is typically within about 10% of the measured edge of absorption."], "structure": {"cell": {"a": 11.121, "b": 3.51, "c": 6.598, "beta": 113.29}, "sites": [["Ca", "2a", 0, 0, 0], ["Bi", "4i", 0.2093, 0, 0.726], ["O", "4i", 0.1849, 0, 0.3251], ["O", "4i", 0.3677, 0, 0.0448]], "relaxed_in": "r²SCAN+rVV10", "starting_structure": "a calculated one from the Materials Project"}, "values": {"mean_charges_e": {"Ca": 1.58, "Bi": 1.82, "O": -1.31}, "charges_of_unlike_sites_e": {"O1": -1.28, "O2": -1.33}, "mean_basin_volumes_Å3": {"Ca": 11.8, "Bi": 22.5, "O": 15.3}}, "ground_state": {"method": "r²SCAN+rVV10", "program": "our DFT code", "energy_above_hull_meV_per_atom": 24, "magnetic_order": "none"}, "notes_on_the_results": {"notes": ["The remaining notes are on the crystal's structure and ground state.", "The crystal's relaxation began in space group C2/m with 14 atoms in the primitive cell, and ended within 0.03 Å of a smaller cell in that group.", "The crystal lies 24 meV per atom above another structure of this formula, one from the Materials Project in space group C2/c."]}, "run_times": {"this_property": ["Our DFT code, r²SCAN+rVV10 single point with Bader charges (7 atoms, 384 k-points): 15 s on 4 vCPUs (AMD EPYC)."]}}